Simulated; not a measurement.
{"material": "amorphous InGaZnO₄", "defect": "Re in place of Ga", "method": "These results are calculated by density functional theory, in the hybrid HSE06 unless a key names another functional. The film is modelled by 6 periodic cells, with no surface, which were chosen from 8 for a low energy and a wide gap. First the learned potential PET-MAD-S 1.6 quenched them from the melt at about 60 K/ps, with springs to keep hot anions from pairing. r²SCAN then aged each by keeping whichever of over 100 local disturbances lowered it, and r²SCAN+rVV10 relaxed it to zero stress. Plain r²SCAN then relaxed its atoms once more. Each site is a random Ga atom of a cell. The film only relaxes about the defect, and isn't melted or annealed with it, so an impurity that was there during growth may be bonded otherwise. Our plane-wave PAW DFT code relaxed each charge at fixed volume and spin, first in r²SCAN (500 eV) from distorted starts and from the neighbouring charges' structures, and then in HSE06 (450 eV) from the best of those, at the k-point (¼, ¼, ¼), with Γ too for the band edges. Spin–orbit coupling and zero-point motion are left out. Charged cells have Kumagai and Oba's correction, and vertical levels that of Gake et al., both in our own code, with the film's dielectric constants from perturbation theory in r²SCAN, at Γ in one to three of its cells.", "known_error": "In our tests, mostly on vacancies, H and main-group guests in oxides and nitrides, a site's thermodynamic level in HSE06 moved by 0.05 eV in VASP at the same structures (root mean square), by 0.2 in a cell four times as large, and by 0.2 with 60% more starts, which moved a mean of six sites by 0.1. Most hardly moved, and a few by 1 eV or more. Those starts moved HSE06's vertical levels by 0.4 eV, and formation energies in both HSE06 and r²SCAN by 0.2, apart from two sites in Si₃N₄. Where we compared them, HSE06's gaps of such cells lay from about 1.5 eV under measured ones (SiO₂ and AlN) to about 1 over (Nb₂O₅), so whether a level near an edge is in a real film's gap isn't settled.", "check_against_measurements": "In HSE06, eleven vertical levels in amorphous oxides were 0.9 eV from measured absorption, photoemission and detrapping energies (root mean square), which misses our bar of 0.6, though an absorption also has the attraction that these leave out. The error in a change was 1.2 eV, against 2.1 for predicting none. HSE06's thermodynamic levels in two silicate glasses failed against redox potentials in melts: under 80% of pairs were in order, and changes were worse than predicting none. A melt compensates each charge and these cells don't, and the errors follow the defect's charge, by about 1 eV for each unit.", "definitions": "A level is the Fermi level at which two relaxed charges are equal in energy, whatever barrier lies between them. A vertical level keeps the atoms of its first charge, and has no attraction between electron and hole. Each method's edges are its own highest filled and lowest empty levels of the same cell with nothing added. They can be tail states, and they and the film's own traps can lie on the miscoordinated atoms that a fast quench leaves. U is the level at which a charge gains an electron less that at which it loses one. It is given only at sites where every carrier is on or beside the defect, and the spin on the Re changes in both steps with no bond between anions made or broken, so its mean needn't be the difference of the mean levels. A carrier counts as spread if under about half of it lies in a sphere of 15 atoms' volume. So small a cell can't hold a shallow, hydrogen-like state. A state with no unpaired electron is spin-restricted. Each method has its own state of each charge, which is the lowest that it found, except that one with a spread carrier has to be 0.7 eV lower to count, and one with a carrier trapped elsewhere 0.5 eV. Charges that weren't tried can be lower, as the film itself can trap further carriers. A bond is any contact within 0.45 Å of the covalent radii's sum that no third atom bridges at over 80°. Formation energies have the Fermi level at the method's own valence edge, and exchange atoms with hcp Re and α-Ga. They leave out what the glass itself gained, where undoing the defect shows a gain. If the Re held all the change, its formal valence would be the charge plus 3. An atom's spin or share is that in its Voronoi cell.", "charges_tried": ["+3", "+2", "+1", "0", "−1"], "charges_left_out_as_too_large_for_the_cell": ["+4"], "site": "2 of 6", "place_angstrom": [9.46, 5.18, 1.3], "bonds_of_the_Ga_that_was_there_in_r2scan": "O at 1.83, O at 1.88, O at 1.90, O at 1.92, O at 2.26 Å", "the_host_cells_atoms_by_number_of_bonds_in_r2scan": {"Ga": {"4": 6, "5": 8, "6": 1}, "In": {"5": 10, "6": 5}, "O": {"3": 24, "4": 36}, "Zn": {"4": 9, "5": 6}}, "structure_before_relaxing_made_from_the_r2scan_host": {"lattice_angstrom": [[10.762, 0.066, 0.097], [0.063, 10.805, 0.177], [0.095, 0.18, 10.939]], "positions_angstrom": {"Ga1": [2.59, 1.94, 9.95], "Ga2": [8.39, 5.13, 3.94], "Ga3": [1.26, 4.55, 8.1], "Ga4": [6.29, 9.72, 11.12], "Ga5": [4.01, 0.73, 1.12], "Ga6": [6.74, 2.55, 2.58], "Ga7": [10.68, 6.8, 5.81], "Ga8": [8.2, 8.57, 4.91], "Ga9": [0.87, 7.82, 10.65], "Ga10": [3.27, 10.95, 4.59], "Ga11": [10.82, 9.31, 8.26], "Ga12": [5.03, 8.96, 6.16], "Ga13": [10.84, 10.17, 5.41], "Ga14": [7.65, 3.0, 7.92], "In15": [9.28, 6.02, 9.02], "In16": [0.11, 2.49, 3.29], "In17": [4.53, 4.32, 8.61], "In18": [1.58, 4.73, 0.12], "In19": [3.79, 6.86, 1.08], "In20": [5.02, 1.25, 7.4], "In21": [2.47, 7.81, 7.76], "In22": [6.45, 4.66, 0.59], "In23": [7.12, 6.26, 6.6], "In24": [5.58, 7.35, 9.18], "In25": [9.94, 1.98, 0.24], "In26": [10.5, 1.49, 8.12], "In27": [7.66, 9.73, 8.04], "In28": [9.11, 10.71, 2.88], "In29": [1.54, -0.77, 1.87], "O30": [0.79, 1.58, 9.8], "O31": [6.65, 2.2, 6.33], "O32": [8.01, 4.81, 7.81], "O33": [10.56, 5.55, 7.14], "O34": [3.7, 5.92, 4.23], "O35": [1.93, 3.27, 3.97], "O36": [2.5, 5.78, 7.56], "O37": [8.74, 2.41, 9.47], "O38": [5.19, 3.3, 3.35], "O39": [0.21, 6.23, 1.0], "O40": [3.24, 0.99, 2.78], "O41": [0.17, 4.73, 9.59], "O42": [0.91, 6.65, 4.17], "O43": [9.47, 10.35, 9.03], "O44": [1.7, 10.01, 4.28], "O45": [2.45, 6.85, 10.43], "O46": [6.78, 5.02, 4.88], "O47": [5.78, 6.3, 1.88], "O48": [5.98, 2.78, 8.81], "O49": [10.55, 3.63, 1.44], "O50": [3.52, 1.16, 5.84], "O51": [9.92, 0.97, 4.46], "O52": [4.34, 8.73, 8.19], "O53": [4.11, 3.74, 6.53], "O54": [4.89, 8.53, 10.82], "O55": [5.25, 6.01, 7.52], "O56": [10.02, 9.07, 4.0], "O57": [6.51, 7.97, 5.59], "O58": [0.98, 3.03, 7.03], "O59": [4.65, 9.75, 4.46], "O60": [8.87, 6.41, 2.65], "O61": [7.66, 8.47, 0.38], "O62": [3.41, 2.37, 0.53], "O63": [7.3, 1.08, 3.52], "O64": [8.87, 6.82, 5.34], "O65": [8.54, 0.46, 0.73], "O66": [9.07, 2.29, 6.86], "O67": [7.85, 4.05, 2.41], "O68": [2.81, 10.54, 0.41], "O69": [7.53, 7.61, 8.38], "O70": [5.66, 10.69, 1.51], "O71": [9.84, 4.11, 4.41], "O72": [6.04, 10.35, 6.89], "O73": [6.3, 2.59, 0.79], "O74": [10.92, 0.94, 1.97], "O75": [0.5, 8.24, 6.59], "O76": [1.64, 9.1, 9.21], "O77": [10.29, 7.79, 9.43], "O78": [2.63, 3.78, 9.35], "O79": [3.59, 0.92, 8.82], "O80": [8.37, 5.52, 10.86], "O81": [0.57, 10.71, 7.01], "O82": [2.87, 4.91, 1.76], "O83": [3.44, 7.96, 5.93], "O84": [5.09, 5.59, 10.27], "O85": [6.61, 10.75, 9.64], "O86": [8.71, 9.92, 6.14], "O87": [10.83, 8.96, 1.07], "O88": [7.55, 9.1, 3.23], "O89": [2.63, 8.15, 2.28], "Zn90": [9.31, 9.74, 10.92], "Zn91": [3.38, 3.04, 2.48], "Zn92": [2.5, 2.79, 5.85], "Zn93": [7.36, 7.53, 2.01], "Zn94": [2.01, 5.19, 3.55], "Zn95": [7.1, 1.61, 10.35], "Zn96": [2.75, 7.88, 4.16], "Zn97": [6.07, 10.35, 3.41], "Zn98": [5.56, 3.35, 5.28], "Zn99": [5.35, 5.39, 3.52], "Zn100": [10.04, 3.86, 6.28], "Zn101": [10.63, 7.55, 2.73], "Zn102": [8.13, 1.13, 5.47], "Zn103": [3.49, 9.87, 9.66], "Zn104": [3.84, 5.79, 6.11], "Re105": [9.46, 5.18, 1.3]}}, "gap_in_hse06_ev": 2.61, "gap_in_r2scan_ev": 1.39, "levels": [{"charges": "+3/+2", "above_valence_edge_in_hse06_ev": 1.83, "below_conduction_edge_in_hse06_ev": 0.79, "above_valence_edge_in_r2scan_ev": 0.99}, {"charges": "+2/+1", "above_valence_edge_in_hse06_ev": 2.24, "below_conduction_edge_in_hse06_ev": 0.38, "above_valence_edge_in_r2scan_ev": 1.54}, {"charges": "+1/0", "above_valence_edge_in_hse06_ev": 2.9, "below_conduction_edge_in_hse06_ev": -0.28, "above_valence_edge_in_r2scan_ev": 1.82, "notes_on_hse06": ["Here it lies above the conduction edge, so charge 0 is at best metastable."]}, {"charges": "0/−1", "above_valence_edge_in_hse06_ev": 3.08, "below_conduction_edge_in_hse06_ev": -0.46, "above_valence_edge_in_r2scan_ev": 2.29, "notes_on_hse06": ["Here it lies above the conduction edge, so charge −1 is at best metastable."]}], "vertical_levels": [{"from_charge": "+3", "to_charge": "+2", "above_valence_edge_in_hse06_ev": 2.62, "below_conduction_edge_in_hse06_ev": -0.01, "notes_on_hse06": ["Here it lies within the conduction band."]}, {"from_charge": "+2", "to_charge": "+3", "above_valence_edge_in_hse06_ev": 0.16, "below_conduction_edge_in_hse06_ev": 2.45}, {"from_charge": "+1", "to_charge": "+2", "above_valence_edge_in_hse06_ev": 0.83, "below_conduction_edge_in_hse06_ev": 1.78}, {"from_charge": "0", "to_charge": "+1", "above_valence_edge_in_hse06_ev": 1.32, "below_conduction_edge_in_hse06_ev": 1.29}, {"from_charge": "−1", "to_charge": "0", "above_valence_edge_in_hse06_ev": 1.9, "below_conduction_edge_in_hse06_ev": 0.71}], "u_by_charge_in_hse06_ev": {"+2": 0.41, "+1": 0.66, "0": 0.18}, "states_in_hse06": [{"charge": "+3", "unpaired_electrons": 1, "carriers": "on or beside the defect", "lowest_of_the_charges_tried_at_fermi_levels": "below 1.83 eV", "formation_energy_in_r2scan_ev": -0.48, "correction_included_in_hse06_ev": 1.55, "bonds_of_the_added_Re": "O at 1.69, O at 1.84, O at 1.89, O at 1.92, O at 1.92 Å", "atoms_with_most_spin": [{"atom": "Re105", "spin": 0.72}], "unpaired_electrons_tried_in_either_method": [1, 3], "starts": {"HSE06": 1, "r²SCAN": 12}, "largest_force_ev_per_angstrom": 0.014, "relaxed_positions_of_atoms_that_moved_over_0.15_angstrom": {"Ga2": [8.44, 5.21, 4.17], "Ga9": [0.96, 8.05, 10.56], "In15": [9.36, 6.11, 8.91], "In19": [3.78, 7.06, 1.14], "In22": [5.01, 4.13, 0.8], "In25": [9.89, 1.71, 0.19], "O38": [5.23, 3.34, 3.2], "O39": [0.04, 5.83, 1.32], "O45": [2.34, 6.9, 10.68], "O47": [5.61, 6.22, 1.84], "O49": [10.32, 3.46, 1.38], "O61": [7.56, 8.33, 0.35], "O62": [3.66, 2.37, 0.53], "O65": [8.53, 0.24, 0.73], "O67": [8.08, 3.99, 2.59], "O73": [6.48, 2.7, 0.78], "O82": [2.98, 4.76, 1.68], "O84": [4.89, 5.58, 10.19], "Zn90": [9.25, 9.53, 10.87], "Zn91": [3.3, 2.85, 2.72], "Zn93": [7.14, 7.49, 2.01], "Zn95": [7.02, 1.69, 10.25], "Re105": [9.2, 4.98, 1.39]}}, {"charge": "+2", "unpaired_electrons": 2, "carriers": "on or beside the defect", "lowest_of_the_charges_tried_at_fermi_levels": "above 1.83 eV and below 2.24 eV", "formation_energy_in_r2scan_ev": 0.52, "correction_included_in_hse06_ev": 0.83, "bonds_of_the_added_Re": "O at 1.80, O at 1.84, O at 1.85, O at 2.00, O at 2.10 Å", "atoms_with_most_spin": [{"atom": "Re105", "spin": 1.43}, {"atom": "O49", "spin": 0.11, "from_the_added_atom_angstrom": 1.8, "bonds": "Re at 1.84, In at 2.18, In at 2.31 Å"}], "unpaired_electrons_tried_in_either_method": [0, 2], "starts": {"HSE06": 1, "r²SCAN": 12}, "largest_force_ev_per_angstrom": 0.037, "relaxed_positions_of_atoms_that_moved_over_0.15_angstrom": {"Ga1": [2.49, 1.82, 9.94], "Ga2": [8.26, 4.72, 3.58], "Ga4": [6.34, 9.57, 11.16], "Ga5": [4.21, 0.98, 1.03], "Ga6": [6.44, 2.28, 2.6], "Ga9": [1.07, 7.95, 10.65], "Ga14": [7.53, 3.05, 8.13], "In15": [9.15, 6.29, 8.84], "In16": [0.03, 2.48, 3.42], "In17": [4.47, 4.31, 8.41], "In18": [2.2, 4.58, -0.01], "In19": [3.86, 6.94, 1.21], "In22": [6.6, 4.31, 0.37], "In23": [7.09, 6.19, 6.4], "In26": [10.72, 1.44, 7.97], "In29": [1.65, -0.5, 1.79], "O30": [0.63, 1.67, 9.78], "O33": [10.51, 5.57, 7.32], "O34": [3.78, 6.09, 4.15], "O37": [8.17, 2.96, 10.09], "O38": [5.04, 3.23, 3.38], "O39": [0.31, 6.51, 1.16], "O41": [0.3, 4.88, 9.99], "O44": [1.69, 10.22, 4.2], "O46": [6.78, 4.98, 4.66], "O47": [5.85, 6.16, 1.73], "O48": [5.81, 2.73, 8.75], "O49": [10.4, 3.66, 1.53], "O50": [3.54, 1.29, 5.75], "O53": [4.05, 3.87, 6.37], "O58": [0.86, 3.12, 6.99], "O60": [8.88, 6.02, 2.43], "O62": [2.96, 2.56, 0.56], "O63": [7.18, 0.9, 3.52], "O64": [8.89, 6.92, 5.49], "O66": [8.98, 2.22, 7.29], "O67": [7.61, 3.63, 2.16], "O68": [2.94, 10.79, 0.3], "O70": [5.54, 10.44, 1.53], "O71": [9.57, 3.9, 4.53], "O73": [5.73, 2.21, 0.86], "O74": [10.81, 1.05, 2.01], "O75": [0.55, 8.15, 6.74], "O77": [10.35, 7.83, 9.56], "O78": [2.6, 3.66, 9.14], "O79": [3.45, 0.94, 8.66], "O80": [8.45, 5.69, 10.77], "O82": [2.95, 5.03, 1.83], "O84": [5.23, 5.35, 10.13], "O87": [11.03, 9.13, 1.02], "O88": [7.62, 8.95, 3.23], "Zn91": [3.23, 3.04, 2.55], "Zn93": [7.46, 7.35, 1.98], "Zn95": [7.03, 1.42, 10.51], "Zn96": [3.11, 8.06, 4.11], "Zn97": [6.04, 10.07, 3.37], "Zn99": [5.29, 5.28, 3.34], "Zn100": [9.71, 3.91, 6.45], "Zn101": [11.08, 7.83, 2.87], "Re105": [9.88, 5.28, 0.87]}}, {"charge": "+1", "unpaired_electrons": 3, "carriers": "on or beside the defect", "lowest_of_the_charges_tried_at_fermi_levels": "above 2.24 eV", "formation_energy_in_r2scan_ev": 2.06, "correction_included_in_hse06_ev": 0.27, "bonds_of_the_added_Re": "O at 1.91, O at 1.92, O at 1.97, O at 2.02, O at 2.06 Å", "atoms_with_most_spin": [{"atom": "Re105", "spin": 2.17}, {"atom": "O80", "spin": 0.16, "from_the_added_atom_angstrom": 1.9, "bonds": "Re at 1.91, In at 2.09, In at 2.17 Å"}, {"atom": "O39", "spin": 0.15, "from_the_added_atom_angstrom": 1.9, "bonds": "Re at 1.92, Ga at 2.13, Zn at 2.15, In at 2.26 Å"}, {"atom": "O49", "spin": 0.12, "from_the_added_atom_angstrom": 2.0, "bonds": "Re at 1.97, In at 2.13, In at 2.27, In at 2.48 Å"}], "other_minima": [{"uncorrected_energy_over_this_in_hse06_ev": 0.35, "unpaired_electrons": 1}], "unpaired_electrons_tried_in_either_method": [1, 3], "starts": {"HSE06": 2, "r²SCAN": 15}, "largest_force_ev_per_angstrom": 0.042, "relaxed_positions_of_atoms_that_moved_over_0.15_angstrom": {"Ga1": [2.59, 2.06, 9.81], "Ga2": [8.41, 5.25, 4.08], "Ga12": [5.09, 8.96, 5.92], "In25": [9.99, 1.83, 0.2], "O32": [7.83, 4.84, 8.01], "O33": [10.41, 5.47, 7.14], "O36": [2.26, 5.9, 7.32], "O39": [0.22, 6.08, 1.08], "O49": [10.7, 3.46, 1.37], "O52": [4.2, 8.76, 8.36], "O59": [4.68, 9.79, 4.3], "O70": [5.63, 10.82, 1.39], "O71": [9.9, 4.16, 4.25], "O78": [2.68, 3.88, 9.23], "O80": [8.37, 5.61, 11.03], "O89": [2.5, 8.06, 2.33], "Zn97": [6.09, 10.44, 3.25], "Zn100": [10.16, 3.81, 6.12], "Zn103": [3.34, 9.89, 9.7], "Re105": [9.48, 5.0, 1.52]}}, {"charge": "0", "unpaired_electrons": 2, "carriers": "on or beside the defect", "formation_energy_in_r2scan_ev": 3.88, "bonds_of_the_added_Re": "O at 1.91, O at 1.96, O at 1.97, O at 2.04, O at 2.10, In at 2.86 Å", "atoms_with_most_spin": [{"atom": "Re105", "spin": 1.69}, {"atom": "In25", "spin": -0.1, "from_the_added_atom_angstrom": 2.9, "bonds": "O at 2.11, O at 2.16, O at 2.19, O at 2.43, Re at 2.86 Å"}, {"atom": "O80", "spin": 0.1, "from_the_added_atom_angstrom": 2.0, "bonds": "Re at 1.97, In at 2.07, In at 2.14 Å"}], "other_minima": [{"uncorrected_energy_over_this_in_hse06_ev": 0.2, "unpaired_electrons": 4, "carriers": "some away from the defect"}, {"uncorrected_energy_over_this_in_hse06_ev": 0.54, "unpaired_electrons": 4}, {"uncorrected_energy_over_this_in_hse06_ev": 0.56, "unpaired_electrons": 0}], "unpaired_electrons_tried_in_either_method": [0, 2, 4], "starts": {"HSE06": 5, "r²SCAN": 17}, "largest_force_ev_per_angstrom": 0.031, "relaxed_positions_of_atoms_that_moved_over_0.15_angstrom": {"Ga1": [2.48, 2.08, 9.87], "Ga12": [5.1, 8.95, 5.87], "In16": [0.26, 2.4, 3.37], "In18": [1.76, 4.76, 0.12], "In20": [5.01, 1.09, 7.51], "In25": [9.78, 2.24, 0.25], "O30": [0.68, 1.7, 9.84], "O32": [7.83, 4.82, 7.97], "O33": [10.42, 5.49, 7.17], "O36": [2.27, 5.91, 7.36], "O37": [8.66, 2.33, 9.37], "O40": [3.34, 1.12, 2.79], "O49": [11.18, 3.81, 1.75], "O52": [4.16, 8.76, 8.43], "O54": [4.98, 8.45, 10.97], "O57": [6.53, 7.88, 5.44], "O59": [4.7, 9.8, 4.26], "O70": [5.64, 10.83, 1.36], "O72": [5.93, 10.19, 6.91], "O80": [8.38, 5.63, 11.03], "O82": [3.02, 4.98, 1.79], "O83": [3.45, 8.15, 5.92], "O89": [2.48, 8.11, 2.35], "Zn97": [6.13, 10.4, 3.22], "Zn103": [3.27, 9.93, 9.69], "Re105": [9.6, 4.84, 1.44]}}, {"charge": "−1", "unpaired_electrons": 3, "carriers": "on or beside the defect", "formation_energy_in_r2scan_ev": 6.16, "correction_included_in_hse06_ev": 0.01, "bonds_of_the_added_Re": "O at 1.99, O at 2.00, O at 2.02, O at 2.08, O at 2.17, In at 2.78 Å", "atoms_with_most_spin": [{"atom": "Re105", "spin": 2.32}, {"atom": "O49", "spin": 0.15, "from_the_added_atom_angstrom": 2.0, "bonds": "Re at 2.02, In at 2.12, Zn at 2.20, In at 2.31 Å"}, {"atom": "O80", "spin": 0.14, "from_the_added_atom_angstrom": 2.0, "bonds": "Re at 2.00, In at 2.05, In at 2.12 Å"}, {"atom": "O39", "spin": 0.1, "from_the_added_atom_angstrom": 2.0, "bonds": "Ga at 1.96, Re at 1.99, Zn at 2.15, In at 2.25 Å"}], "other_minima": [{"uncorrected_energy_over_this_in_hse06_ev": 0.42, "unpaired_electrons": 1}, {"uncorrected_energy_over_this_in_hse06_ev": 0.43, "unpaired_electrons": 1, "carriers": "some spread over the cell"}, {"uncorrected_energy_over_this_in_hse06_ev": 0.93, "unpaired_electrons": 5, "carriers": "some away from the defect"}], "unpaired_electrons_tried_in_either_method": [1, 3, 5], "starts": {"HSE06": 7, "r²SCAN": 19}, "largest_force_ev_per_angstrom": 0.02, "relaxed_positions_of_atoms_that_moved_over_0.15_angstrom": {"Ga1": [2.48, 2.08, 9.87], "Ga12": [5.11, 8.95, 5.86], "In16": [0.24, 2.45, 3.38], "In20": [5.02, 1.1, 7.5], "In25": [9.81, 2.29, 0.26], "O32": [7.87, 4.81, 7.91], "O35": [2.04, 3.2, 4.12], "O36": [2.33, 5.89, 7.39], "O37": [8.66, 2.33, 9.37], "O39": [0.1, 6.2, 0.85], "O40": [3.46, 1.13, 2.81], "O49": [11.29, 4.12, 2.13], "O52": [4.16, 8.76, 8.4], "O54": [4.98, 8.46, 10.93], "O57": [6.54, 7.9, 5.42], "O59": [4.72, 9.81, 4.26], "O62": [3.25, 2.36, 0.5], "O68": [2.82, 10.4, 0.54], "O70": [5.67, 10.82, 1.34], "O72": [5.93, 10.2, 6.91], "O80": [8.3, 5.65, 10.97], "O82": [3.09, 4.96, 1.73], "O83": [3.47, 8.11, 5.88], "O89": [2.49, 8.1, 2.34], "Zn94": [1.89, 5.08, 3.43], "Zn96": [2.68, 7.75, 4.19], "Zn97": [6.14, 10.41, 3.2], "Zn103": [3.28, 9.92, 9.69], "Re105": [9.56, 4.82, 1.36]}}]}